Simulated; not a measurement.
{"formula": "Tl2CdSnS4", "space_group": "I-42m", "property": "lattice thermal conductivity", "of": {"temperature_K": 600}, "method": {"name": "the phonons' Boltzmann equation with three-phonon, four-phonon and isotope scattering, and wave-like tunnelling between branches, on forces from r²SCAN+rVV10", "program": "The DFT code, phono3py 4.13 and FourPhonon 1.3, with our own scripts for the force constants", "known_error": "In our tests near 300 K, some in PBEsol, crystals that were too anharmonic for this method or had imaginary modes came out at 0.3 to 4 times the measured value."}, "notes": ["The crystal is taken as perfectly ordered, and any mixing of its elements on one kind of site, as in a solid solution, would usually lower the conductivity, and greatly if their masses differ widely.", "Wavevectors q are in the reciprocal axes of the conventional cell.", "The vibrations are calculated without spin–orbit coupling, which can shift them with such heavy atoms.", "The remaining notes are on the crystal's structure and ground state.", "Without spin–orbit coupling, a narrow gap in r²SCAN+rVV10 of a compound of Sb, Te, Hg or Tl can be too wide as well as too narrow.", "With spin–orbit coupling a gap in r²SCAN+rVV10 is usually too narrow, so it needn't be nearer the real one than the gap without."], "caution": "Some of these results are doubtful; see the notes after them.", "structure": {"cell": {"a": 7.781, "c": 6.697}, "sites": [["Tl", "4c", 0, 0.5, 0], ["Cd", "2a", 0, 0, 0], ["Sn", "2b", 0, 0, 0.5], ["S", "8i", 0.1687, 0.1687, 0.2688]], "relaxed_in": "r²SCAN+rVV10", "starting_structure": "a calculated one, made by putting other elements into a structure from the Materials Project or the Crystallography Open Database and relaxing it with the learned potential PET-OMat"}, "values": {"conductivity_W_per_m_K": null}, "ground_state": {"method": "r²SCAN+rVV10", "program": "dft", "energy_above_hull_meV_per_atom": 7, "magnetic_order": "none"}, "notes_on_the_results": {"notes": ["The conductivity isn't settled, since at 600 K the calculated widths of its phonons are on average 18.5% of their frequencies, counting none as over 100%, and we trust this perturbation theory only up to 8%. Without four-phonon scattering, whose calculated rates are unsure once they are so high, the mean width would be 8.1%. The fitted force constants give no imaginary phonon.", "The solution itself came to 0.38 W/(m K), as a mean over directions. That and the figures below may be far off, and count as no values. In our tests, crystals that were too anharmonic mostly came out at 0.4 to 0.9 times their measured conductivities, but CuI at 4 times. The force constants were fitted to the forces in 140 randomly displaced supercells, with Born charges found by perturbation theory with r²SCAN.", "By direction, the solution came to 0.22 W/(m K) in the plane of a and b, and 0.69 along c.", "The heat capacity is 1.61 MJ/(m³ K). In displacements as large as classical thermal motion's, the cubic forces are 28% of the harmonic ones. The strongest bonds set that figure, which says little of a loosely held atom. Over all the modes, most of which carry little heat, the phonons' widths are on average 18.5% of their frequencies, and would be 8.1% without four-phonon scattering. Four-phonon collisions make 46% of the scattering of those that carry the heat.", "Half of the heat is carried by phonons below 81 cm⁻¹, and nine tenths below 146, in a spectrum that reaches 365 and whose widest gap runs from 276 to 321. Half is carried by free paths of over 1.4 nm, in modes that hold 3.8% of the heat capacity. Half is carried by phonons that are faster than 1.8 km/s, and half by those that live longer than 0.66 ps. These medians follow whichever modes still carry the heat, so more scattering can raise them. Those figures are of the mean over directions. In the worst one, half of the heat is carried by modes that hold 2.1% of the heat capacity, and the carriers' velocities have a median component that way of 0.78 km/s, and their lifetimes a median of 0.69 ps. In the best, those are 2.6%, 2.6 km/s and 0.66 ps.", "By frequency, in steps of 25 cm⁻¹ from zero, the shares of the heat are 17, 19, 9, 23, 13, 10, 3, 0 and 1%, with 5% above 225. By branch, counted from the lowest at each wavevector, the first 6 carry 6, 10, 5, 4, 8 and 5%, and the other 18 together 62%.", "These are the 8 modes with the largest shares of the heat on this mesh of 1,458 wavevectors, each with its number of equivalent wavevectors, its frequency, speed and lifetime, and their joint share: branch 2 at q = (1/9, 0, 0), ×4, 6 cm⁻¹, 1.2 km/s, 20 ps, 1.3%; branch 2 at q = (1/9, 0, 1/9), ×8, 13 cm⁻¹, 2.0 km/s, 4.0 ps, 1.3%; branch 11 at q = (1/3, 1/9, 4/9), ×16, 99 cm⁻¹, 3.2 km/s, 0.77 ps, 0.9%; branch 11 at q = (2/9, 1/9, 4/9), ×16, 100 cm⁻¹, 3.4 km/s, 0.66 ps, 0.8%; branch 11 at q = (1/3, 2/9, 4/9), ×16, 99 cm⁻¹, 3.2 km/s, 0.72 ps, 0.8%; branch 11 at q = (4/9, 1/9, 4/9), ×16, 99 cm⁻¹, 3.1 km/s, 0.77 ps, 0.8%; branch 11 at q = (4/9, 2/9, 4/9), ×16, 98 cm⁻¹, 3.1 km/s, 0.76 ps, 0.8%; branch 2 at q = (2/9, 1/9, 1/9), ×16, 19 cm⁻¹, 1.6 km/s, 2.2 ps, 0.7%. The modes nearest Γ also stand for the longer waves that the mesh misses, so their shares, and those of the lowest frequencies, depend on the mesh. The four-phonon rates are sampled at random, so the lifetime and share of a mode that is scattered mostly that way can be far off.", "It would be 76% higher without four-phonon scattering, the same with one isotope of each element, and the same by relaxation times, which treat every collision as resisting the flow. Tunnelling between modes gives 40% of it, or 0.15 W/(m K), which is left out of the shares of the heat above. In grains of 100 nm, whose walls scatter every phonon, it is 0.37 W/(m K), or 97% as much. That includes 0.15 W/(m K) of tunnelling, which was calculated again with the walls' scattering added to the modes' widths. Of the heat in those grains, tunnelling aside, half is carried below 81 cm⁻¹ and nine tenths below 146, and the lowest three branches carry 21%. With tunnelling, the conductivity within such a grain is 0.22 W/(m K) along a, 0.22 along b and 0.68 along c. Tunnelling isn't calculated again for the mean values without four-phonon scattering and with one isotope of each element, but is held at 0.15 W/(m K).", "By the fitted force constants, the lowest optical mode at Γ is 23 cm⁻¹, moving the atoms mostly along c, with 47% of its kinetic energy on Tl, 19% on Sn, 18% on S and 17% on Cd; and the lowest mode of the waves that double the cell, at the zone-boundary point q = (0, 0, 1), is 13 cm⁻¹, moving the atoms mostly along c, with 100% of its kinetic energy on Tl. Under 40 cm⁻¹ the fit can be off by tens of cm⁻¹, and can hide a weak instability. A mode can be low because its atoms are heavy, so these shares needn't show which atom is held most loosely.", "At 600 K its phonons are strongly damped. Heat then also shifts their frequencies, which is left out, and can change the value by a third or more.", "A separate calculation of its harmonic spectrum, by frozen waves, found no imaginary mode at its own wavevectors."]}, "run_times": {"this_property": ["Drawing of randomly displaced supercells: 1 s on 4 vCPUs (AMD EPYC).", "r²SCAN+rVV10 single point, 114 runs: from 5 s (32 atoms, 9 k-points) to 22 s (40 atoms, 9 k-points) on 16 vCPUs, summing to 18 min.", "r²SCAN+rVV10 single point, 30 runs (24 atoms): from 9 s (9 k-points) to 27 s (12 k-points) on 4 vCPUs, summing to 8.0 min.", "r²SCAN DFPT permittivity and Born charges with their ground state (8 atoms, 5×5×5 k-mesh, further k-points of its own for the field's response): 13 s on 16 vCPUs (AMD EPYC).", "phono3py and FourPhonon, phonon Boltzmann transport with three-phonon scattering and randomly sampled four-phonon processes, after a fit of force constants to given forces (8 atoms, 1,458 three-phonon q-points): 4.7 min on 16 vCPUs (Intel Xeon).", "Together these used 6.6 vCPU-hours."]}}